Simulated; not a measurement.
{"molecule": "MoH(CO)4", "what": "The cross section and rate for the ionisation of tetracarbonylhydridomolybdenum by electrons, with its polarisability, in the gas", "formula": "C4HMoO4", "ligands": {"CO": "carbonyl"}, "about": "Each species is calculated as one molecule in vacuum, in its lowest form found. Molecules are chosen to fill series, and some have never been made.", "series": ["The ions of MH(CO)4, in the gas", "The ions of Mo(CO)4X, in the gas", "The ions of MoH(CO)ₙ, in the gas"], "method": {"structure": "The lowest form found of the neutral, a doublet, from starts that the learned potential OrbMol-v2 proposed. It was relaxed in ωB97X-D3(BJ), in PySCF.", "cross_section": "The binary-encounter-Bethe (BEB) model of Kim and Rudd (Phys. Rev. A 50, 3954), a formula with no fitted constant, on the binding and kinetic energies of Hartree–Fock orbitals from PySCF 2.15.1. Those are in def2-TZVP. The level with the largest share (90%) of the orbital that ωB97X-D3(BJ)'s ion lacks is moved to ωB97M-V's vertical ionisation energy, as is any that lies above that, and the others keep Hartree–Fock's energies, which are often too deep. The rates depend strongly on those levels, so they're rougher than the peak. It's the total over all the ions that a collision gives, but leaves out excitation followed by autoionisation. Orbitals of like energies are listed together. Atoms beyond Ne have that basis uncontracted, and SBKJC core potentials, after Huo and Kim (Chem. Phys. Lett. 319, 576). Ionisation from those cores is left out.", "on_G₀W₀'s_levels": "The same sum, on ωB97X-D3(BJ)'s orbitals in that basis, with their binding energies from PySCF's G₀W₀ (density-fitted, by analytic continuation), and with no level moved. Each estimates a band of the photoelectron spectrum, without spin–orbit coupling, though beyond about 20 eV a real band often breaks up into satellites. Levels that DFT puts deeper than 40 eV only keep DFT's energies, and are marked so. A level's make-up is Löwdin's, in the free atoms' orbitals. Each spin has levels of its own, which only roughly stand for the ion's multiplets.", "dipole_and_polarisability": "ωB97M-V without its VV10 term, in PySCF, with all electrons in x2c-TZVPPall and diffuse functions. The polarisability is the electronic part alone, from the dipole in small static fields."}, "checks_against_measurements": ["On 1 measured peak cross section of a transition metal's compound, BEB on Hartree–Fock's levels is off by 0.30 Å² (2.0%), but that is too few to judge. BEB on G₀W₀'s levels is off by 9.7%.", "The rates, and the cross sections away from the peak, aren't checked.", "On 23 measured first photoelectron bands of transition metals' compounds (mostly closed shells), G₀W₀ is off by a mean of 0.25 eV (2.6%) and at most 0.7 eV, which passes the limit of 5% that was set beforehand. Their deeper levels aren't checked.", "On 16 measured polarisabilities (of hydrides, halides, three metallocenes and OsO4), ωB97M-V is off by a mean of 0.31 Å³ (3.6%), which passes the limit of 6% that was set beforehand, as do its trends. It had no case like this one, so this counts as unchecked."], "doubts": ["Some of these results are doubtful; see the notes after them."], "vertical_ionisation_energy_eV": {"ωB97M-V": 7.78, "PBE0-D3(BJ)": 8.08, "r²SCAN-D4": 8.19, "B2GP-PLYP-D3(BJ)": 8.08, "CCSD(T)": 7.92}, "Hartree–Fock_orbitals_[binding_eV,kinetic_eV,electrons]": [[8.5, 44.8, 1], [8.7, 44.3, 1], [9.0, 44.2, 1, "moved to the ionisation energy"], [9.2, 46.0, 2], [11.7, 30.0, 2], [15.9, 51.0, 2], [16.6, 51.7, 2], [17.2, 52.9, 8], [17.7, 50.6, 10], [18.8, 48.0, 2], [21.8, 70.2, 6], [22.4, 62.4, 2], [41.1, 77.7, 8], [49.5, 49.3, 3], [50.9, 49.1, 3], [81.3, 32.6, 2], [309.7, 436.2, 8], [562.0, 794.4, 8]], "BEB_cross_section_Å²": {"8 eV": 0.0202, "10 eV": 0.53, "12 eV": 1.31, "15 eV": 2.55, "20 eV": 4.92, "30 eV": 9.76, "50 eV": 14.2, "70 eV": 15.6, "100 eV": 15.8, "200 eV": 13.3, "500 eV": 8.22, "1000 eV": 5.09}, "its_peak": {"eV": 88, "Å²": 15.9}, "BEB_rate_coefficient_for_Maxwellian_electrons_m³_per_s": {"kT = 2 eV": {"value": 6.5e-16, "with_the_methods'_highest_and_lowest_ionisation_energies": [6e-16, 6.5e-16]}, "kT = 3 eV": {"value": 3.9e-15, "with_the_methods'_highest_and_lowest_ionisation_energies": [3.7e-15, 3.9e-15]}, "kT = 5 eV": {"value": 2.1e-14, "with_the_methods'_highest_and_lowest_ionisation_energies": [2e-14, 2.1e-14]}, "kT = 10 eV": {"value": 1e-13, "with_the_methods'_highest_and_lowest_ionisation_energies": [1e-13, 1e-13]}}, "on_G₀W₀'s_levels": {"G₀W₀_levels_[binding_eV,kinetic_eV,electrons,make-up]": [[7.8, 46.3, 2, "66% Mo 4d"], [8.0, 47.6, 1, "75% Mo 4d"], [8.3, 47.6, 1, "65% Mo 4d, 23% O 2p"], [8.5, 47.9, 1, "66% Mo 4d, 23% O 2p"], [11.1, 34.1, 2, "42% H 1s, 38% Mo 4d"], [13.7, 51.9, 2, "43% C 2s, 29% C 2p"], [14.4, 52.9, 2, "32% C 2s, 27% O 2p"], [15.5, 54.1, 5, "55% O 2p, 24% C 2p"], [15.7, 52.6, 9, "63% O 2p, 30% C 2p"], [16.0, 51.1, 6, "54% O 2p, 29% C 2p"], [18.7, 70.1, 6, "54% O 2p, 20% O 2s"], [19.1, 59.3, 2, "34% O 2p, 28% C 2s"], [34.6, 78.8, 8, "58% O 2s"], [44.8, 49.4, 5, "97% Mo 4p", "DFT's"], [45.4, 49.3, 1, "96% Mo 4p", "DFT's"], [71.8, 32.9, 2, "94% Mo 4s", "DFT's"], [283.0, 435.4, 8, "99% C 1s", "DFT's"], [525.3, 793.7, 8, "100% O 1s", "DFT's"]], "BEB_cross_section_Å²": {"8 eV": 0.0342, "10 eV": 0.83, "12 eV": 1.75, "15 eV": 3.14, "20 eV": 6.65, "30 eV": 12.3, "50 eV": 17.1, "70 eV": 18.6, "100 eV": 18.6, "200 eV": 15.4, "500 eV": 9.42, "1000 eV": 5.81}, "its_peak": {"eV": 84, "Å²": 18.7}, "BEB_rate_coefficient_for_Maxwellian_electrons_m³_per_s": {"kT = 2 eV": 9.2e-16, "kT = 3 eV": 5.3e-15, "kT = 5 eV": 2.8e-14, "kT = 10 eV": 1.3e-13}, "agreement": "Its first level, at 7.80 eV, is within 1% of ωB97M-V's vertical ionisation energy without its spin–orbit shift. Its peak is 18% above that on Hartree–Fock's levels, and its rate at kT = 3 eV is 35% above theirs."}, "in_ωB97M-V": {"dipole_moment_D": 2.43, "mean_polarisability_Å³": 17.0}, "atoms_in_ωB97X-D3(BJ)_Å": "Mo 0.000 0.000 0.000; H -0.360 1.374 -0.890; C -0.126 1.663 1.145; O -0.235 2.686 1.634; C -1.999 -0.324 0.271; O -3.123 -0.462 0.395; C 1.990 0.357 -0.293; O 3.087 0.600 -0.485; C -0.213 -0.383 -1.975; O -0.365 -0.420 -3.104", "notes_on_the_results": {"doubts": ["In ωB97M-V, MoH(CO)4⁺ at the neutral's structure is a mixture of spins (⟨S²⟩ is 0.23, against 0.00 for a pure singlet), and no energy is corrected for that."]}, "run_times": ["ωB97X-D3(BJ) relaxations of a neutral species, with its vibrations, and its single points in four functionals and with spin–orbit coupling, and its ions at that structure, its Hartree–Fock orbitals and its dipole in small fields, in PySCF (10 atoms): 3,008 s on 8 vCPUs (AMD EPYC).", "ωB97X-D3(BJ) single points of a neutral and its cation, with the neutral's Hartree–Fock orbitals and G0W0 levels, in PySCF (10 atoms): 287 s on 8 vCPUs (Intel Xeon)."]}